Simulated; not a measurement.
{"property": "core-level binding energies and their shifts (XPS)", "surface": "amorphous Si₃N₄ with 4.3 F and 4.3 NH per nm²", "species": "AcOH (acetic acid), after a reaction on the surface. It is split into C2H3O2 (bonded to the surface's Si) and H (bonded to the surface's N). Within the adsorbate 1 O–H bond opened.", "structure_from": "r²SCAN+rVV10 in our DFT code relaxed it, after a search with a learned potential. That search was for the whole adsorbate and met this product on the way, so other products may lie lower, and the barrier to it wasn't calculated. In that functional it lies at -1.02 eV from the clean slab and the free adsorbate.", "slab": "The slab was cut from a glass that learned NEP potentials quenched from the melt, and that r²SCAN+rVV10 relaxed to zero stress. Its lower part is held, and the cut bonds there are capped with H. The learned PET-MAD-S 1.6 annealed both the glass and the slab's top, and r²SCAN+rVV10 then chose among several forms. Here its cell has 31 Si, 41 N, 22 H, 5 F, 2 C and 2 O in all, on 1.16 nm², which makes 0.86 of the added species per nm². This is one patch of 1.2 nm² of one glass, whose sites differ from each other and from other patches'. Its top has tetrahedra that share an edge, which may be unusually reactive. The clean face is metastable, as a rearranged form of a slab of 95 atoms lies about 1.7 eV lower in r²SCAN+rVV10.", "definition": "A binding energy is the energy that takes one electron out of that atom's core shell, with the other electrons relaxed and the nuclei held, as in the main line of an X-ray photoelectron spectrum (XPS). It counts from the clean face's vacuum level, with the substrate's own lines held where they are on the clean face, as spectra are aligned in practice. A measured spectrum counts from the sample's Fermi level, and so lies several eV lower, so it's the distances between the lines here, the substrate's included, that compare with one. A shift is this line less the other, so that a positive one is a higher binding energy. Its initial-state part is the change in the depth of the shell's Kohn–Sham level without a hole, and its final-state part is the rest, which is negative where the hole is better screened. Satellites, multiplets and vibrations are left out.", "method": "Plane-wave PAW DFT in VASP 6.6.1, in r²SCAN, HSE06 and PBEsol, all on that one structure, with a cutoff of 450 eV, real-space projectors, Gaussian smearing of 0.05 eV, the Γ point, and the Coulomb kernel cut off across the vacuum. The PAW files are Si_GW, N_GW, H, F, C and O. Each energy is the difference of two self-consistent total energies, with and without the hole (ΔSCF). The hole is spherical and has no spin, and the rest of the core is frozen. The runs have no spin. The electron leaves the slab. Our own classical correction turns the thin slab, with a hole in every cell, into a thick solid with one hole. It treats the hole as a charge in a layered dielectric (after Komsa and Pasquarello, Phys. Rev. Lett. 110, 095505, 2013), whose permittivity is the slab's own answer to a field in r²SCAN. With a hole the bands' fillings are held, with few or no empty bands, so VASP's warnings of too few bands and of their order are expected. The energy is minimised until a step gains under 3 meV, or for at most 16 steps (twice, if those still gain over 30), in PBEsol from the ground state's orbitals, and then in each other functional from the last one's. That aims at the state which grows out of the ground state, though where the hole pulls an empty level down, electrons can drift into it. Charges are Bader's, from critic2, and count the hole's own. They're only a rough guide to a shift, since a hole makes its atom's basin swell, and the border between two atoms of one element moves easily. So a species' gain of Bader electrons overstates what the hole draws from the slab, most of all where its atom is bonded to the surface. A bond here is a distance within about 0.4 Å of the sum of two covalent radii.", "scale": "The calculation gives only differences, so each functional is made to match one measured line of each element, which no shift depends on: O 1s at 539.9 eV in H2O gas (as given by Ozaki et al., 2016); C 1s at 290.84 eV in CH4 gas (as given by Wang and Chong, 2025); Si 2p3/2 at 107.1 eV in SiH4 gas (our estimate from the 107.3 eV that Ozaki et al., 2016 give for Si 2p, which we take for the doublet's centre); N 1s at 405.52 eV in NH3 gas (as given by Jana and Herbert, 2023).", "known_errors": "Our lab check was on OH, water and small molecules on oxides, half of them on TiO₂. r²SCAN missed 14 measured shifts between two lines of one element in one sample by 0.30 eV on average, or 11% of their mean size (HSE06 by 0.31 eV and PBEsol by 0.29 eV), and by 1.1 at most, and had the right sign in 14 of the 14 of 0.2 eV or more. It missed 4 distances between lines of unlike elements by 0.34 eV on average, or 0.16% (HSE06 by 0.26 eV and PBEsol by 0.53 eV), and by 0.5 at most. That met our own marks. It had no case like this one, with such a species on this sort of substrate, so these values' errors may be larger. On the molecules by which we chose the PAW files, r²SCAN's shifts differed on average from those of all-electron PySCF, whose whole core relaxes, by 0.03 eV for O (2%; 8 molecules; 0.05 eV in the final-state part alone), 0.05 eV for C (1%; 10 molecules; 0.03 eV in the final-state part alone), 0.18 eV for Si (7%; 6 molecules; 0.11 eV in the final-state part alone) and 0.04 eV for N (1%; 8 molecules; 0.02 eV in the final-state part alone). In tests on a few insulators and semiconductors, a line moved by 0.03 eV on average and 0.16 at most with the holes twice as far apart, at the same coverage (21 holes, in PBEsol); by 0.03 eV on average and 0.10 at most with a thicker slab (9 holes, in PBEsol); by 0.01 eV on average and 0.08 at most with a finer k-mesh (15 holes, in PBEsol); by 0.03 eV on average and 0.13 at most with a cutoff of 600 eV and exact projectors (9 holes, in r²SCAN). Between our thin slabs of one compound, the distance of the substrate's own lines from each other varies by up to about 0.4 eV (0.7 in SrTiO₃). No shift of a surface species from a free molecule was checked against measurements, and such a one also has the error of the face's vacuum level. The lines are for this coverage, and include the field of the species in the other cells. In three PBEsol tests outside metals, a quarter of the coverage moved a line by 0.14 to 0.37 eV, or 14 to 27% of the species' change to the vacuum level. A line also depends on its structure: bonds 0.02 Å shorter moved one molecule's Hf 4f by 0.22 eV.", "substrate": {"about": "Its own lines are of a hole on one atom near the clean slab's middle, which is only 5 Å under its outermost atoms, moved by their initial-state shifts to the mean of that element's atoms there.", "binding_energy_eV": {"Si 2p3/2": {"r²SCAN": 107.01, "HSE06": 107.09, "PBEsol": 106.86}, "N 1s": {"r²SCAN": 402.81, "HSE06": 402.91, "PBEsol": 402.93}}, "standard_deviation_of_those_atoms'_levels_in_r²SCAN_eV": {"Si": 0.25, "N": 0.38}, "electronic_permittivity_in_the_slab's_middle_in_r²SCAN": 4.1, "change_of_the_vacuum_level_from_the_clean_face's_in_r²SCAN_eV": -0.2}, "lines": [{"line": "O 1s", "atom": "O1", "which_is": "O in C2H3O2, bonded to C, and to Si of the surface", "atoms_like_it_with_itself": 1, "bond_lengths_ang": {"C": [1.3], "surface Si": [1.8]}, "height_over_the_clean_face's_outermost_heavy_atom_ang": 0.0, "binding_energy_eV": {"r²SCAN": 537.59, "HSE06": 537.56, "PBEsol": 537.63}, "shifts": [{"from": "free AcOH's O bonded to C", "eV": {"r²SCAN": -0.6, "HSE06": -0.63, "PBEsol": -0.63}, "initial-state_part_in_r²SCAN_eV": 1.07, "final-state_part_in_r²SCAN_eV": -1.67}], "in_r²SCAN": {"bader_charge_without_and_with_the_hole_e": [-1.38, -0.8], "species'_gain_of_bader_electrons_with_the_hole": 0.16, "correction_for_the_hole's_images_already_included_eV": 2.58}}, {"line": "C 1s", "atom": "C2", "which_is": "C in C2H3O2, bonded to 2 O and C", "atoms_like_it_with_itself": 1, "bond_lengths_ang": {"O": [1.23, 1.3], "C": [1.5]}, "height_over_the_clean_face's_outermost_heavy_atom_ang": 0.9, "doubt": "Its energy was slow to settle, probably as electrons drifted into a level that the hole pulls down. So every functional's value may include some or all of that transfer, and a measured line may be split, or lie higher. ", "binding_energy_eV": {"r²SCAN": 294.0, "HSE06": 294.3, "PBEsol": 293.87}, "shifts": [{"from": "free AcOH's C bonded to 2 O and C", "eV": {"r²SCAN": -1.26, "HSE06": -1.17, "PBEsol": -1.3}, "initial-state_part_in_r²SCAN_eV": 0.47, "final-state_part_in_r²SCAN_eV": -1.73}], "in_r²SCAN": {"bader_charge_without_and_with_the_hole_e": [1.61, 0.45], "species'_gain_of_bader_electrons_with_the_hole": 0.24, "correction_for_the_hole's_images_already_included_eV": 2.64}}, {"line": "O 1s", "atom": "O3", "which_is": "O in C2H3O2, bonded to C", "atoms_like_it_with_itself": 1, "bond_lengths_ang": {"C": [1.23]}, "hydrogen_bonds": ["accepted from N, 1.68 Å from the H"], "height_over_the_clean_face's_outermost_heavy_atom_ang": 0.9, "binding_energy_eV": {"r²SCAN": 537.07, "HSE06": 537.07, "PBEsol": 537.12}, "shifts": [{"from": "free AcOH's O bonded to C", "eV": {"r²SCAN": -1.11, "HSE06": -1.13, "PBEsol": -1.14}, "initial-state_part_in_r²SCAN_eV": 0.48, "final-state_part_in_r²SCAN_eV": -1.59}], "in_r²SCAN": {"bader_charge_without_and_with_the_hole_e": [-1.23, -0.69], "species'_gain_of_bader_electrons_with_the_hole": 0.16, "correction_for_the_hole's_images_already_included_eV": 2.66}}, {"line": "C 1s", "atom": "C4", "which_is": "C in C2H3O2, bonded to 3 H and C", "atoms_like_it_with_itself": 1, "bond_lengths_ang": {"H": [1.09, 1.09, 1.09], "C": [1.5]}, "height_over_the_clean_face's_outermost_heavy_atom_ang": 1.9, "binding_energy_eV": {"r²SCAN": 290.67, "HSE06": 290.72, "PBEsol": 290.63}, "shifts": [{"from": "free AcOH's C bonded to 3 H and C", "eV": {"r²SCAN": -0.91, "HSE06": -0.89, "PBEsol": -0.93}, "initial-state_part_in_r²SCAN_eV": 0.14, "final-state_part_in_r²SCAN_eV": -1.05}], "in_r²SCAN": {"bader_charge_without_and_with_the_hole_e": [0.05, -1.08], "species'_gain_of_bader_electrons_with_the_hole": 0.1, "correction_for_the_hole's_images_already_included_eV": 2.89}}, {"line": "Si 2p3/2", "atom": "Si5", "which_is": "surface Si bonded to 4 N, and to O of the species", "atoms_like_it_with_itself": 1, "bond_lengths_ang": {"N": [1.73, 1.8, 1.88, 1.92], "species O": [1.8]}, "height_over_the_clean_face's_outermost_heavy_atom_ang": -1.5, "binding_energy_eV": {"r²SCAN": 107.4, "HSE06": 107.49, "PBEsol": 107.23}, "shifts": [{"from": "the substrate's own line", "eV": {"r²SCAN": 0.39, "HSE06": 0.4, "PBEsol": 0.37}, "initial-state_part_in_r²SCAN_eV": 0.33, "final-state_part_in_r²SCAN_eV": 0.06}], "in_r²SCAN": {"bader_charge_without_and_with_the_hole_e": [3.09, 2.94], "correction_for_the_hole's_images_already_included_eV": 2.31}}, {"line": "N 1s", "atom": "N6", "which_is": "surface N bonded to H and 3 Si", "atoms_like_it_with_itself": 1, "bond_lengths_ang": {"H": [1.06], "Si": [1.83, 1.87, 1.88]}, "hydrogen_bonds": ["donated to O, 1.68 Å from the H"], "height_over_the_clean_face's_outermost_heavy_atom_ang": -1.3, "binding_energy_eV": {"r²SCAN": 404.42, "HSE06": 404.54, "PBEsol": 404.42}, "shifts": [{"from": "the substrate's own line", "eV": {"r²SCAN": 1.61, "HSE06": 1.63, "PBEsol": 1.49}, "initial-state_part_in_r²SCAN_eV": 1.52, "final-state_part_in_r²SCAN_eV": 0.09}], "in_r²SCAN": {"bader_charge_without_and_with_the_hole_e": [-2.07, -1.65], "correction_for_the_hole's_images_already_included_eV": 2.32}}], "agreement_of_the_functionals": {"shifts_whose_sign_they_agree_on": 6, "shifts_whose_sign_they_disagree_on": 0, "their_mean_span": "0.07 eV, or 7% of the shifts' mean size"}, "clean_face's_top_atoms'_binding_energies_in_r²SCAN_eV": ["N bonded to H and 2 Si, 1.8 Å deep: 403.38", "Si bonded to F and 3 N, 2.2 Å deep: 107.42", "Si bonded to F and 3 N, 1.5 Å deep: 107.99", "Si bonded to 4 N, 3.0 Å deep: 107.02", "N bonded to 3 Si, 3.1 Å deep: 402.11", "N bonded to 3 Si, 2.1 Å deep: 403.18"], "structure": {"about": "In Å, with z along the outward normal. The atoms with lines are numbered, and the rest of the species and the slab's nearest atoms follow.", "cell_ang": [[10.728, 0.0, 0.0], [0.593, 10.854, 0.0], [0.0, 0.0, 22.0]], "atoms": ["O1 0.00 0.00 0.00", "C2 0.79 0.52 0.89", "O3 1.16 1.70 0.89", "C4 1.28 -0.45 1.92", "Si5 -0.96 0.56 -1.41", "N6 -0.24 2.29 -1.28", "H 1.96 -1.15 1.44", "H 0.44 -1.04 2.30", "H 1.79 0.06 2.73", "H 0.18 2.35 -0.31", "N -2.44 0.09 -0.65", "N -0.16 -0.63 -2.50", "Si -1.39 3.71 -1.47", "Si 1.22 2.10 -2.43", "N -2.15 1.11 -2.82", "H -2.43 -0.60 0.09", "Si -3.27 -0.01 -2.15", "H 2.42 0.59 -1.09", "N 0.20 1.98 -3.81", "F -1.78 4.01 0.03", "N -0.41 4.98 -2.09", "F 3.83 -1.04 -0.80", "N 2.15 3.53 -2.43", "N 2.09 0.68 -2.04", "Si -1.24 -1.51 -3.53", "N -2.87 3.64 -2.39", "N -2.83 -1.51 -2.91", "Si 1.49 -0.67 -2.99", "Si 1.06 4.72 -3.01", "Si -2.75 2.45 -3.69"]}, "run_times": ["the ground state of a slab in VASP, in PBEsol and then r²SCAN and then HSE06, with its answer to a field (103 atoms): 564 s on 16 vCPUs (AMD EPYC).", "a core hole of a slab in VASP, in PBEsol and then r²SCAN and then HSE06, 6 runs (103 atoms): 347 to 518 s each on 16 vCPUs (AMD EPYC, Intel Xeon)."]}